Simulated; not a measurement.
{"material": "Pmmn Cu₃Ge(001) on Fm-3m Pt(110)", "family": "joints between two conductors", "design": {"substrate": "Pt", "film": "Cu3Ge", "fit": 1}, "method": "One abrupt interface between two stoichiometric slabs in vacuum, at 0 K, with the film strained to the substrate. Indices are on the axes of each space group's standard setting. Each crystal was relaxed beforehand in r²SCAN+rVV10 in VASP. The learned potential PET-MAD ranked its faces and endings, and with D3 chose the arrangement, and but for magnetic metals and some other magnets set the film's thinning and inner displacements and each slab's far face, which DFT holds as they are. r²SCAN+rVV10 in our DFT code (PAW, 480 eV, dipole correction) relaxed up to 6 Å on each side of the interface, and the same atoms of each slab alone, for up to three pairs of endings. The values are those of the pair with the highest work of separation less the cost of its two cuts, which is the potential's less what the bare slabs gain in DFT.", "check_against_measurements": {"summary": "The works were compared with published values for 30 pairs. The 6 pairs of solid elements, whose values rest on estimated surface energies, were 0.27 J/m² off (root mean square), but the 24 of a metal on a carbide, nitride or boride, mostly measured as liquid drops and then raised by 28% (the median by which the solid metals' calculated surface energies exceed their liquids' measured surface tensions), were 1.3 J/m² too high on average, and their differences hardly beat predicting none (1.15 against 1.26 J/m²). The work functions of 41 faces, nearly all of elements, were 0.31 eV off, and 0.11 eV too low on average. Works between other compounds, and the distance, are unchecked. About a fifth of the library was added after this comparison: most of its magnets, ordered alloys and semimetals, every crystal of over 24 atoms, and those with Pr, Nd or a noble gas.", "properties": {"work of separation": {"bar": "missed, with an error in a change of 1.18 J/m², against a bar of 0.45 and 1.44 for predicting no change", "least_change_taken_as_resolved": "1.45 J/m²"}, "contact potential": {"bar": "missed, with an error in a change of 0.41 eV, against a bar of 0.30 and 0.82 for predicting no change", "least_change_taken_as_resolved": "0.45 eV"}}}, "warnings": ["Nothing tests how far the two crystals would react in time, or whether this interface could be grown. Other faces, endings or oxygen contents can give very different values."], "caution": "Some of these results are doubtful; see the notes after them.", "substrate": {"formula": "Pt", "space_group": "Fm-3m", "lattice_lengths_A": [3.935, 3.935, 3.935], "face": "(110)", "cells_in_the_ending": 1, "outer_planes_before_relaxing": "Pt, Pt at 1.4 Å, Pt at 2.8 Å", "bare_work_function_eV": 5.45}, "film": {"formula": "Cu3Ge", "space_group": "Pmmn", "lattice_lengths_A": [4.158, 5.218, 4.519], "face": "(001)", "cells_in_the_ending": 1, "outer_planes_before_relaxing": "CuGe, Cu₂ at 0.8 Å, Cu₂ at 2.3 Å, CuGe at 3.0 Å", "on_the_relaxed_bare_face": "each element's outermost atom lies at a depth of 0.0 Å for Ge and 0.1 Å for Cu", "note": "The lattice lengths are the unstrained crystal's, and the bare levels the strained film's.", "bare_work_function_eV": 4.69}, "fit": "4 cells of Cu₃Ge(001) on 8 of Pt(110), with [100] along [1-1-4], in 87.6 Å² and 168 atoms; the film is strained by +2.7% and −1.7% in the plane and −0.3% along its normal", "values": {"work_of_separation_J_per_m2": 3.69, "shortest_distance_across_A": 2.38, "contact_potential_eV": -0.76}, "standard_errors": {"work_of_separation_J_per_m2": 0.01, "contact_potential_eV": 0.04, "shortest_distance_across_A": 0.01}, "definitions": {"work_of_separation_J_per_m2": "The energy to part the interface into two relaxed slabs, with the film still strained.", "shortest_distance_across_A": "The shortest distance between an atom of the substrate and one of the film.", "contact_potential_eV": "The film's work function less the substrate's, on the bare faces that join.", "standard_errors": "Rough allowances for tied endings, a field in a slab, charge in r²SCAN's bands or a semimetal's gap on the k-mesh. They aren't statistical, and leave out the method's own error."}, "search": ["the learned potential PET-MAD, with D3's dispersion, relaxed 32 placings of 2 pairs of endings, and has a work of separation of 3.80 J/m² for this one", "Cu₃Ge ends, before relaxing and in one cell of its face, in CuGe, Cu₂ at 0.8 Å, Cu₂ at 2.3 Å, CuGe at 3.0 Å"], "other_endings": ["in the same DFT with Cu₃Ge ending in Cu₂, CuGe at 0.8 Å, CuGe at 2.3 Å, which ranks 0.10 J/m² behind: contact potential −0.84 eV and work of separation 3.67 J/m², with a bare work function of 4.60 eV for Cu₃Ge and Ge–Pt nearest across (its joined cell's furthest atom, of Ge, moved 1.47 Å; less sure, for a rearranged joined cell and the start of a reaction or of mixing)", "another pair of endings ties with the first, in this ranking or in the potential's alone, so its values could have come first"], "bonding": "shortest distance across 2.38 Å (Ge–Pt, the film's atom first); contacts within 1.17 times their covalent radii and 0.7 Å of both atoms' shortest: Ge–Pt 18.3 per nm² at 2.38–2.94 Å, Cu–Pt 29.7 per nm² at 2.46–3.02 Å", "structure": {"cell_A": [[2.783, 7.871, 0.0], [-11.131, 0.0, 0.0], [0.0, 0.0, 38.4]], "symbols": "Pt Pt Pt Pt Pt Pt Pt Pt Pt Pt Pt Pt Pt Pt Pt Pt Pt Pt Pt Pt Pt Pt Pt Pt Pt Pt Pt Pt Pt Pt Pt Pt Pt Pt Pt Pt Pt Pt Pt Pt Pt Pt Pt Pt Pt Pt Pt Pt Pt Pt Pt Pt Pt Pt Pt Pt Pt Pt Pt Pt Pt Pt Pt Pt Pt Pt Pt Pt Pt Pt Pt Pt Cu Ge Cu Cu Cu Cu Ge Cu Cu Ge Cu Cu Cu Cu Ge Cu Cu Ge Cu Cu Cu Cu Ge Cu Cu Ge Cu Cu Cu Cu Ge Cu Cu Ge Cu Cu Cu Cu Ge Cu Cu Ge Cu Cu Cu Cu Ge Cu Cu Ge Cu Cu Cu Cu Ge Cu Cu Ge Cu Cu Cu Cu Ge Cu Cu Ge Cu Cu Cu Cu Ge Cu Cu Ge Cu Cu Cu Cu Ge Cu Cu Ge Cu Cu Cu Cu Ge Cu Cu Ge Cu Cu Cu Cu Ge Cu", "substrate_atoms": 72, "positions_from_the_learned_potential_A": [[-8.34, 0.0, 6.95], [-6.95, 1.97, 8.13], [-5.56, 0.0, 9.62], [-6.95, 1.97, 11.01], [-8.35, 0.0, 12.37], [-6.95, 1.99, 13.8], [-5.54, 7.87, 15.15], [-6.95, 2.03, 16.6], [-8.39, 0.04, 17.98], [-8.34, 3.94, 6.95], [-6.95, 5.9, 8.13], [-5.56, 3.94, 9.62], [-6.95, 5.9, 11.01], [-8.35, 3.94, 12.37], [-6.95, 5.89, 13.77], [-8.33, 3.96, 15.22], [-6.94, 5.95, 16.56], [-8.21, 4.17, 18.12], [-5.55, 0.0, 6.95], [-4.17, 1.97, 8.13], [-2.78, 0.0, 9.62], [-4.17, 1.97, 11.01], [-5.57, 0.0, 12.37], [-4.18, 1.97, 13.8], [-5.56, 0.02, 15.21], [-4.2, 1.97, 16.6], [-5.64, 0.1, 18.14], [-5.55, 3.94, 6.95], [-4.17, 5.9, 8.13], [-2.78, 3.94, 9.62], [-4.17, 5.9, 11.01], [-5.57, 3.94, 12.37], [-4.16, 5.91, 13.79], [-5.54, 3.97, 15.2], [-4.12, 5.96, 16.63], [-5.47, 4.09, 18.05], [-2.77, 0.0, 6.95], [-1.38, 1.97, 8.13], [-11.13, 0.0, 9.62], [-1.39, 1.97, 11.01], [-2.78, 0.0, 12.37], [-1.4, 1.96, 13.75], [-0.03, 7.83, 15.19], [-1.42, 1.93, 16.45], [-0.1, 7.78, 18.08], [-2.77, 3.94, 6.95], [-1.38, 5.9, 8.13], [0.0, 3.94, 9.62], [-1.39, 5.9, 11.01], [-2.78, 3.94, 12.37], [-1.4, 5.9, 13.79], [-2.79, 3.94, 15.18], [-1.42, 5.87, 16.62], [-2.75, 3.88, 18.01], [-11.12, 0.0, 6.95], [-9.73, 1.97, 8.13], [-8.34, 0.0, 9.62], [-9.74, 1.97, 11.01], [0.0, 0.0, 12.37], [-9.73, 1.97, 13.77], [2.77, 7.83, 15.14], [-9.71, 1.93, 16.51], [2.7, 7.83, 17.93], [0.01, 3.94, 6.95], [1.4, 5.9, 8.13], [-8.34, 3.94, 9.62], [1.39, 5.9, 11.01], [0.0, 3.94, 12.37], [1.38, 5.89, 13.79], [0.01, 3.93, 15.17], [1.36, 5.85, 16.63], [0.06, 3.68, 18.02], [0.03, 6.69, 31.35], [-2.4, 7.67, 31.45], [-3.3, 1.28, 30.77], [-0.81, 0.29, 30.77], [-1.21, 7.19, 29.23], [1.27, 6.18, 29.23], [-2.06, 0.78, 28.57], [-4.49, 1.77, 28.52], [0.03, 6.68, 27.06], [-2.4, 7.67, 26.98], [-3.28, 1.27, 26.31], [-0.83, 0.29, 26.31], [-1.18, 7.18, 24.84], [1.24, 6.19, 24.84], [-2.07, 0.79, 24.13], [-4.51, 1.77, 24.07], [0.07, 6.82, 22.43], [-2.45, 7.69, 22.59], [-3.25, 1.36, 21.82], [-0.76, 0.41, 21.96], [-1.48, 7.53, 20.39], [1.33, 6.91, 20.08], [-1.55, 1.77, 18.91], [-4.16, 1.95, 19.33], [-6.23, 4.72, 31.35], [-8.67, 5.7, 31.45], [-6.78, 7.18, 30.77], [-4.29, 6.19, 30.77], [-7.47, 5.22, 29.23], [-4.99, 4.21, 29.23], [-5.53, 6.68, 28.57], [-7.97, 7.67, 28.52], [-6.23, 4.72, 27.06], [-8.67, 5.7, 26.98], [-6.76, 7.17, 26.31], [-4.31, 6.19, 26.31], [-7.44, 5.21, 24.84], [-5.02, 4.22, 24.84], [-5.5, 6.64, 24.2], [-7.98, 7.67, 24.14], [-6.4, 4.45, 22.5], [-8.76, 5.73, 22.51], [-6.66, 6.95, 22.13], [-4.33, 6.12, 21.9], [-7.67, 5.37, 20.39], [-4.86, 4.04, 20.52], [-5.62, 6.12, 19.52], [-10.15, 0.08, 20.14], [-1.36, 2.75, 31.35], [-3.8, 3.74, 31.45], [-1.91, 5.21, 30.77], [0.58, 4.22, 30.77], [-2.6, 3.25, 29.23], [-0.12, 2.24, 29.23], [-0.66, 4.72, 28.57], [-3.1, 5.7, 28.52], [-1.36, 2.75, 27.06], [-3.8, 3.73, 26.98], [-1.89, 5.21, 26.31], [0.56, 4.23, 26.31], [-2.57, 3.24, 24.84], [-0.15, 2.25, 24.84], [-0.71, 4.77, 24.2], [-3.1, 5.7, 24.09], [-1.4, 2.8, 22.68], [-3.82, 3.72, 22.63], [-1.86, 5.35, 21.84], [0.43, 4.31, 22.17], [-2.44, 3.38, 20.52], [-0.03, 2.43, 20.59], [-0.83, 5.61, 19.11], [-3.19, 5.8, 19.65], [-7.62, 0.78, 31.35], [-10.06, 1.77, 31.45], [-8.17, 3.25, 30.77], [-5.68, 2.26, 30.77], [-8.86, 1.29, 29.23], [-6.38, 0.28, 29.23], [-6.93, 2.75, 28.57], [-9.36, 3.73, 28.52], [-7.62, 0.78, 27.06], [-10.06, 1.77, 26.98], [-8.15, 3.24, 26.31], [-5.7, 2.26, 26.31], [-8.83, 1.28, 24.84], [-6.41, 0.28, 24.84], [-6.92, 2.71, 24.12], [-9.28, 3.7, 24.1], [-7.64, 0.76, 22.66], [-9.93, 1.74, 22.57], [-8.15, 2.95, 21.29], [-5.74, 2.05, 21.61], [-9.25, 2.1, 19.13], [-7.05, 0.21, 20.37], [-6.74, 2.26, 19.13], [1.32, 4.45, 20.03]], "relaxed_positions_A": [[-8.34, 0.0, 6.95], [-6.95, 1.97, 8.13], [-5.56, 0.0, 9.62], [-6.95, 1.97, 11.01], [-8.35, 0.0, 12.37], [-6.95, 1.98, 13.78], [-5.54, 7.87, 15.14], [-6.96, 2.01, 16.55], [-8.38, 0.02, 17.97], [-8.34, 3.94, 6.95], [-6.95, 5.9, 8.13], [-5.56, 3.94, 9.62], [-6.95, 5.9, 11.01], [-8.35, 3.94, 12.37], [-6.95, 5.9, 13.76], [-8.34, 3.96, 15.19], [-6.96, 5.95, 16.54], [-8.22, 4.16, 18.12], [-5.55, 0.0, 6.95], [-4.17, 1.97, 8.13], [-2.78, 0.0, 9.62], [-4.17, 1.97, 11.01], [-5.57, 0.0, 12.37], [-4.18, 1.98, 13.78], [-5.56, 0.02, 15.19], [-4.2, 1.99, 16.58], [-5.63, 0.08, 18.12], [-5.55, 3.94, 6.95], [-4.17, 5.9, 8.13], [-2.78, 3.94, 9.62], [-4.17, 5.9, 11.01], [-5.57, 3.94, 12.37], [-4.16, 5.9, 13.77], [-5.56, 3.97, 15.18], [-4.15, 5.95, 16.59], [-5.48, 4.09, 18.05], [-2.77, 0.0, 6.95], [-1.38, 1.97, 8.13], [-11.13, 0.0, 9.62], [-1.39, 1.97, 11.01], [-2.78, 0.0, 12.37], [-1.4, 1.96, 13.74], [-0.02, 7.85, 15.16], [-1.42, 1.95, 16.43], [-0.09, 7.81, 18.07], [-2.77, 3.94, 6.95], [-1.38, 5.9, 8.13], [0.0, 3.94, 9.62], [-1.39, 5.9, 11.01], [-2.78, 3.94, 12.37], [-1.4, 5.91, 13.78], [-2.79, 3.95, 15.16], [-1.41, 5.91, 16.57], [-2.75, 3.93, 18.03], [-11.12, 0.0, 6.95], [-9.73, 1.97, 8.13], [-8.34, 0.0, 9.62], [-9.74, 1.97, 11.01], [0.0, 0.0, 12.37], [-9.73, 1.97, 13.75], [2.77, 7.85, 15.12], [-9.72, 1.95, 16.48], [2.71, 7.86, 17.94], [0.01, 3.94, 6.95], [1.4, 5.9, 8.13], [-8.34, 3.94, 9.62], [1.39, 5.9, 11.01], [0.0, 3.94, 12.37], [1.39, 5.89, 13.77], [0.0, 3.94, 15.14], [1.39, 5.88, 16.59], [0.09, 3.76, 17.96], [0.03, 6.68, 31.41], [-2.41, 7.67, 31.52], [-3.3, 1.27, 30.84], [-0.82, 0.28, 30.84], [-1.21, 7.19, 29.3], [1.27, 6.17, 29.3], [-2.06, 0.78, 28.64], [-4.5, 1.76, 28.59], [0.03, 6.68, 27.13], [-2.41, 7.66, 27.05], [-3.29, 1.27, 26.38], [-0.84, 0.29, 26.37], [-1.19, 7.17, 24.91], [1.24, 6.18, 24.91], [-2.08, 0.77, 24.16], [-4.52, 1.76, 24.14], [0.08, 6.79, 22.47], [-2.45, 7.67, 22.61], [-3.23, 1.35, 21.84], [-0.75, 0.38, 22.0], [-1.46, 7.56, 20.4], [1.31, 6.91, 20.08], [-1.52, 1.82, 18.89], [-4.16, 1.96, 19.29], [-6.23, 4.71, 31.41], [-8.67, 5.7, 31.52], [-6.78, 7.18, 30.84], [-4.3, 6.19, 30.84], [-7.47, 5.22, 29.3], [-5.0, 4.21, 29.3], [-5.54, 6.68, 28.64], [-7.98, 7.66, 28.59], [-6.24, 4.71, 27.13], [-8.67, 5.7, 27.05], [-6.77, 7.17, 26.38], [-4.32, 6.19, 26.37], [-7.45, 5.21, 24.91], [-5.03, 4.22, 24.91], [-5.51, 6.63, 24.23], [-7.99, 7.67, 24.2], [-6.42, 4.45, 22.52], [-8.76, 5.69, 22.51], [-6.68, 6.96, 22.16], [-4.36, 6.1, 21.94], [-7.7, 5.36, 20.38], [-4.85, 4.04, 20.51], [-5.65, 6.12, 19.55], [-10.16, 0.08, 20.16], [-1.36, 2.75, 31.41], [-3.8, 3.73, 31.52], [-1.91, 5.21, 30.84], [0.57, 4.22, 30.84], [-2.6, 3.25, 29.3], [-0.13, 2.24, 29.3], [-0.67, 4.71, 28.64], [-3.11, 5.7, 28.59], [-1.37, 2.74, 27.13], [-3.8, 3.73, 27.05], [-1.9, 5.2, 26.38], [0.55, 4.22, 26.37], [-2.58, 3.24, 24.91], [-0.16, 2.25, 24.91], [-0.71, 4.76, 24.23], [-3.1, 5.7, 24.15], [-1.41, 2.78, 22.72], [-3.83, 3.71, 22.64], [-1.85, 5.34, 21.83], [0.46, 4.24, 22.21], [-2.44, 3.35, 20.54], [-0.06, 2.41, 20.63], [-0.9, 5.64, 19.07], [-3.21, 5.84, 19.71], [-7.62, 0.78, 31.41], [-10.06, 1.76, 31.52], [-8.17, 3.24, 30.84], [-5.69, 2.25, 30.84], [-8.87, 1.28, 29.3], [-6.39, 0.27, 29.3], [-6.93, 2.74, 28.64], [-9.37, 3.73, 28.59], [-7.63, 0.78, 27.13], [-10.06, 1.76, 27.05], [-8.16, 3.23, 26.38], [-5.71, 2.25, 26.37], [-8.84, 1.27, 24.91], [-6.42, 0.28, 24.91], [-6.92, 2.72, 24.16], [-9.3, 3.71, 24.19], [-7.62, 0.78, 22.69], [-9.91, 1.73, 22.57], [-8.13, 2.89, 21.2], [-5.71, 2.03, 21.58], [-9.34, 2.09, 19.07], [-7.08, 0.22, 20.38], [-6.78, 2.23, 19.06], [1.29, 4.43, 20.05]], "largest_force_eV_per_A": 0.029}, "notes_on_the_results": {"warnings": ["The joined cell has rearranged, moving an atom of Cu in Cu₃Ge by 1.6 Å, and another search could end elsewhere.", "The crystals have begun to react or mix, and the values include that. These atoms have lost at least half of their shortest bonds to their own crystal, and are bonded to the other: 1 Ge of Cu₃Ge (from Cu to Pt)."]}, "run_times": ["structure search with the learned potential PET-MAD and D3 (168 atoms): 451 s on 16 vCPUs (AMD EPYC).", "r²SCAN+rVV10 relaxation of a slab in our DFT code, 5 runs (72 to 168 atoms): 68 to 1,162 s each on 16 vCPUs (AMD EPYC, Intel Xeon).", "r²SCAN+rVV10 single point of a slab in our DFT code, 2 runs (168 atoms): 352 to 552 s each on 60 vCPUs (AMD EPYC, Intel Xeon).", "r²SCAN+rVV10 single point of a slab in our DFT code, 3 runs (72 to 96 atoms): 68 to 193 s each on 16 vCPUs (AMD EPYC)."]}